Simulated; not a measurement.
{"formula": "PrAlO3", "space_group": "R-3c", "property": "the elastic constants, and the bulk, shear and Young's moduli", "method": {"name": "small strains, starting from the crystal as relaxed in AM05", "program": "VASP 6.6.1", "run_in": "AM05", "as_run": ["VASP strained the relaxed crystal, in AM05."], "in_general": "The cell is strained slightly along each independent direction, its atoms are relaxed, and the elastic constants are read from the stresses, in the ground state's own method and magnetic order. The moduli are Hill's means for a dense polycrystal at 0 K. They say how a perfect crystal gives at first, and nothing of when it yields or breaks. Our DFT code, VASP or ABINIT gives the forces and stresses, and our own scripts fit the constants to them. Outside our DFT code they also relax the atoms, and they correct VASP's stress for its cutoff.", "caveats": ["Our PAW files hold the 4f electrons of Pr in the core, as those of a trivalent ion, so its 4f moments and levels are left out unless a method treats that shell by name."]}, "notes": ["VASP strained the relaxed crystal, in AM05."], "structure": {"cell": {"a": 5.345, "c": 12.941}, "sites": [["Pr", "6a", 0, 0, 0.25], ["Al", "6b", 0, 0, 0], ["O", "18e", 0.4526, 0, 0.25]], "relaxed_in": "AM05", "starting_structure": "a calculated one from the Materials Project"}, "values": {"bulk_modulus_in_GPa": 196, "shear_modulus_in_GPa": 114, "Young's_modulus_in_GPa": 286}, "notes_on_the_results": {"notes": ["Elastic constants in GPa (atoms relaxed under strains of about 1%, x along a and y in the plane of a and b): C₁₁ = 352, C₁₂ = 138, C₁₃ = 101, C₃₃ = 386, C₄₄ = 124, C₁₄ = 41.5.", "A polycrystal, by Hill's mean: bulk modulus 196 GPa, shear modulus 114 GPa, Young's modulus 286 GPa, Poisson's ratio 0.26."]}, "run_times": {"this_calculation": ["The learned potential PET-OMat, finite-difference Hessian to precondition DFT's relaxation, 5 runs (10 atoms): 11 to 13 s each on 4 vCPUs (AMD EPYC), summing to 60 s.", "VASP, AM05 relaxation in a fixed cell for the elastic constants, 5 runs (10 atoms, 6×6×6 k-mesh): from 56 s (2 steps) to 5.8 min (11 steps) on 16 vCPUs, summing to 15 min.", "Together these used 4.0 vCPU-hours."]}}